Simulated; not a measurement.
{"formula": "SrPb3Br8", "space_group": "R-3m", "property": "refractive index and optical absorption", "method": {"name": "r²SCAN with spin–orbit coupling, by independent particles, with the shift that would give HSE06's gap without the coupling, and without excitons, local fields or phonons", "program": "dft", "known_error": "In our tests it missed 15 measured gaps of compounds of Tl, Pb or Bi by 0.4 eV on average, mostly too low, and eight refractive indices were 4% too high."}, "notes": ["Each transition is smeared by 0.1 eV, which limits how well an onset is placed.", "Local fields would lower the index and the absorption most for light polarised perpendicular to its layers. In our tests on four layered semiconductors, that index less the one within the layers was 0.2 to 0.6 too high, so a large birefringence may be half the real one, and a small one many times too small or of the wrong sign.", "In our tests on five halides of Tl or Pb, HSE06's gap with the coupling was 0.4 to 1.0 eV narrower than the measured one.", "The remaining notes are on the crystal's structure and ground state.", "Without spin–orbit coupling, the gap in r²SCAN+rVV10 of a halide of Tl or Pb is typically about 10% too narrow.", "With spin–orbit coupling a gap in r²SCAN+rVV10 is usually too narrow, so it needn't be nearer the real one than the gap without."], "structure": {"cell": {"a": 8.973, "c": 18.264}, "sites": [["Sr", "3a", 0, 0, 0], ["Pb", "9e", 0.5, 0, 0], ["Br", "6c", 0, 0, 0.2447], ["Br", "18h", 0.1662, 0.8338, 0.5794]], "relaxed_in": "r²SCAN+rVV10", "starting_structure": "a calculated one from the Alexandria database"}, "values": {"refractive_index_at_long_wavelengths": 2.12, "electronic_permittivity": 4.48, "refractive_index_at_589_nm": 2.23, "refractive_index_at_589_nm_by_polarisation": {"across c": 2.27, "along c": 2.15}, "birefringence_at_long_wavelengths": 0.103, "birefringence_at_589_nm": 0.121, "abbe_number": 12, "onset_of_direct_absorption_at_1_per_μm_eV": 3.3, "onset_above_band_gap_eV": 0.2, "onset_of_direct_absorption_at_10_per_μm_eV": 3.63, "direct_absorption_at_589_nm_per_μm": 0, "efficiency_of_an_ideal_solar_cell_0.5_μm_thick_by_direct_absorption_percent": 2.1}, "ground_state": {"method": "r²SCAN+rVV10", "program": "dft", "energy_above_hull_meV_per_atom": 42, "magnetic_order": "none"}, "notes_on_the_results": {"notes": ["Every transition is moved up by 0.46 eV, which without the coupling would make the least direct gap 3.82 eV, as in HSE06. The coupling narrows r²SCAN's least direct gap by 0.54 eV, to 2.82 eV, which the shift makes 3.28 eV. It narrows r²SCAN's band gap by 0.56 eV, and the same change turns the 3.66 eV in HSE06 into 3.10 eV.", "The polarisations' onsets lie close together: their spread, from where one reaches 1 per μm to where all do, is 0.02 eV.", "Up to 10 eV, the mean ε₂, smoothed by 0.1 eV, has peaks of 5.8 at 4.4 eV, 5.7 at 5.2 eV and 6.3 at 6.2 eV.", "Sunlight (AM1.5G) offers 1.4 mA/cm² above the band gap of 3.10 eV, of which a film 500 nm thick on a mirror, with no reflection at its front, absorbs 0.8 by direct transitions. With only the radiative loss of a perfect absorber with that gap, a film's efficiency would be 2.1%.", "Without the coupling, by the same functional and shift, absorption would reach 1 per μm at 3.92 eV, which is 0.26 eV above its band gap of 3.66 eV; the spread between polarisations would be 0.31 eV; the index at 589 nm would be 2.15; the Abbe number would be 17.3; a film's efficiency would be 0.1%."]}, "run_times": {"this_property": ["r²SCAN single point, 2 runs (12 atoms): 8 s (3×3×3 k-mesh) and 9 s (108 k-points) on 4 vCPUs (AMD EPYC).", "r²SCAN single point with band energies, 2 runs (12 atoms, 3×3×3 k-mesh): 16 s (bands at 42 k-points) and 16 s (bands at 31 k-points) on 4 vCPUs (AMD EPYC).", "HSE06 single point with band energies (12 atoms, 16 k-points, bands at 3 k-points): 19 s on 16 vCPUs (AMD EPYC).", "r²SCAN+SOC single point with band energies (12 atoms, 3×3×3 k-mesh, with a search for the band edges over many further k-points): 11 s on 16 vCPUs (AMD EPYC).", "r²SCAN+SOC single point with independent-particle optics (12 atoms, 3×3×3 k-mesh, 12×12×12 k-mesh for the optics, 264 bands): 6.4 min on 16 vCPUs (AMD EPYC).", "r²SCAN single point with independent-particle optics (12 atoms, 3×3×3 k-mesh, 12×12×12 k-mesh for the optics, 132 bands): 44 s on 16 vCPUs (AMD EPYC).", "r²SCAN single point with independent-particle optics (12 atoms, 50 k-points, 132 bands, k·p interpolation between the k-points): 50 s on 4 vCPUs (AMD EPYC).", "Together these used 2.1 vCPU-hours."]}}